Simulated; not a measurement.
{"formula": "Li2TeO3", "space_group": "C2/c", "property": "band gap under pressure", "method": {"name": "r²SCAN+rVV10, from cells of slightly less and more volume with the shape and atoms relaxed, at 0 K", "program": "dft", "known_error": "In our tests of r²SCAN on nine mostly stiff crystals without moments, the gap's dE/d ln V was on average 1.0 eV from the measured one and its dE/dP 7 meV per GPa, though a soft crystal's error per GPa can be many times that."}, "notes": ["Its molecules, chains or layers are only weakly bound to one another, so the modulus, and any slope per GPa, is rough.", "The slopes leave out spin–orbit coupling, which can change them.", "The remaining notes are on the crystal's structure and ground state.", "The gap in r²SCAN+rVV10 is typically 20 to 30% too narrow, by our tests."], "structure": {"cell": {"a": 4.993, "b": 9.501, "c": 13.363, "beta": 95.75}, "sites": [["Li", "8f", 0.2081, 0.2536, 0.3196], ["Li", "8f", 0.2087, 0.0616, 0.8168], ["Te", "8f", 0.2428, 0.4032, 0.9137], ["O", "8f", 0.1321, 0.4054, 0.6076], ["O", "8f", 0.1789, 0.053, 0.6687], ["O", "8f", 0.1824, 0.2449, 0.1712]], "relaxed_in": "r²SCAN+rVV10", "starting_structure": "a calculated one from the Materials Project"}, "values": {"gap_slope_with_pressure_meV_per_GPa": -130, "gap_slope_with_log_volume_eV": 2.85, "least_direct_gap_slope_with_log_volume_eV": 2.73, "hydrostatic_bulk_modulus_GPa": 21.9}, "ground_state": {"method": "r²SCAN+rVV10", "program": "dft", "energy_above_hull_meV_per_atom": 0, "band_gap_eV": 3.9, "band_gap_with_spin_orbit_eV": 3.89, "magnetic_order": "none"}, "notes_on_the_results": {"notes": ["With 2% less and more volume (steps of 0.02 in ln V), and the shape and atoms relaxed, the pressure changes by +0.47 and −0.40 GPa, which is a bulk modulus of 21.9 GPa. Each 1% of volume changes a by 0.48%, b by −0.02% and c by 0.54%, and the angles too.", "The r²SCAN+rVV10 gap changes by −57 meV when squeezed and by +57 meV when stretched, so dE/d ln V is 2.85 eV and dE/dP is −130.4 meV per GPa.", "The least direct gap changes by −54 meV when squeezed and by +55 meV when stretched, so its dE/d ln V is 2.73 eV and its dE/dP is −124.9 meV per GPa."]}, "run_times": {"this_property": ["r²SCAN+rVV10 relaxation in a fixed cell, 9 runs (24 atoms, 147 k-points): from 11 s (1 step) to 29 s (6 steps) on 16 vCPUs (AMD EPYC), summing to 3.0 min.", "r²SCAN+rVV10 single point with band energies, 3 runs (24 atoms, 30 k-points, bands at 62 k-points): 9 to 14 s each on 16 vCPUs (AMD EPYC), summing to 33 s.", "Together these used 57 vCPU-minutes."]}}